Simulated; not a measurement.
{"formula": "C4H6Cl4N2Te", "space_group": "P-1", "property": "Bader charges", "method": {"name": "r²SCAN+rVV10, with Bader's analysis of the density", "program": "our DFT code", "known_error": "In our tests on over 100 crystals, our DFT code's and VASP's mean charges of an element differed by 0.01 e in the median, and by about 0.3 e at most, in perchlorates, where our DFT code's match a calculation with all the electrons."}, "notes": ["Sites are numbered by element in the order of the structure's list, and are given only where an element's atoms differ by 0.05 e or more.", "A Bader charge is not an oxidation state: in a salt it's usually smaller, and in an alloy it also counts how the atoms share the space.", "Our own script averages the atoms' charges, and gives any maximum of the density on a bond between two like atoms of a non-metal or metalloid to those atoms.", "The values leave out spin–orbit coupling.", "The remaining notes are on the crystal's structure and ground state.", "In a crystal of molecules, the gap in r²SCAN+rVV10 was typically 35 to 45% narrower than by G₀W₀ in our tests.", "With spin–orbit coupling a gap in r²SCAN+rVV10 is usually too narrow, so it needn't be nearer the real one than the gap without."], "values": {"mean_charges_e": {"C": 0.53, "H": 0.12, "N": -1.38, "Te": 1.98, "Cl": -0.51}, "charges_of_unlike_sites_e": {"C1": 0.98, "C2": 0.98, "C3": 0.07, "C4": 0.07, "Cl1": -0.55, "Cl2": -0.46, "Cl3": -0.47, "Cl4": -0.57}, "mean_basin_volumes_Å3": {"C": 9.7, "H": 6.1, "N": 20.9, "Te": 18.0, "Cl": 31.9}}, "structure": {"cell": {"a": 5.844, "b": 7.284, "c": 12.419, "alpha": 89.24, "beta": 89.24, "gamma": 84.47}, "sites": [["C", "2i", 0.0086, 0.1043, 0.1174], ["C", "2i", 0.0358, 0.7612, 0.4944], ["C", "2i", 0.148, 0.2366, 0.4273], ["C", "2i", 0.1915, 0.7716, 0.9061], ["H", "2i", 0.098, 0.1702, 0.3541], ["H", "2i", 0.1586, 0.6873, 0.977], ["H", "2i", 0.185, 0.3772, 0.4075], ["H", "2i", 0.2335, 0.6822, 0.8375], ["H", "2i", 0.3019, 0.1602, 0.4599], ["H", "2i", 0.3364, 0.851, 0.9216], ["N", "2i", 0.171, 0.0056, 0.1343], ["N", "2i", 0.1851, 0.7589, 0.4326], ["Te", "2i", 0.4246, 0.7546, 0.2488], ["Cl", "2i", 0.2191, 0.5006, 0.1745], ["Cl", "2i", 0.3372, 0.2612, 0.9053], ["Cl", "2i", 0.3415, 0.4703, 0.654], ["Cl", "2i", 0.3499, -0.0008, 0.6774]], "relaxed_in": "r²SCAN+rVV10", "starting_structure": "a measured one from the Crystallography Open Database"}, "ground_state": {"method": "r²SCAN+rVV10", "program": "our DFT code", "energy_above_hull_meV_per_atom": 273, "magnetic_order": "none"}, "notes_on_the_results": {"notes": ["The remaining notes are on the crystal's structure and ground state.", "Its volume ends 5% smaller than in the measured structure from which it began. The calculation leaves out thermal and zero-point expansion."]}, "run_times": {"this_property": ["Our DFT code, r²SCAN+rVV10 single point with Bader charges (34 atoms, 80 k-points): 26 s on 16 vCPUs (AMD EPYC)."]}}